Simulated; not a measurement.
{"formula": "TlCd3Cl7", "space_group": "C2/m", "property": "refractive index and optical absorption", "method": {"name": "r²SCAN+rVV10 by independent particles, moved to HSE06's gap, without excitons, local fields, phonons or spin–orbit coupling", "program": "dft", "known_error": "In our tests on 54 crystals with direct gaps over 1.2 eV, it missed the refractive index measured below the gap by 3% on average, while Abbe numbers were about a quarter too high, and absorption near the edge was often only half the measured."}, "notes": ["If p, d or f levels of Tl form a band edge, spin–orbit coupling mixes them, which can brighten a weak or forbidden transition, though not one that parity forbids, and can shrink the spread between polarisations.", "The onsets share the error of HSE06's gap. In our tests on 31 oxides and halides of Zn, Cd, Ga, In, Ge, Sn or Sb, HSE06's gap was nearly always narrower than the measured one, by 0.55 eV on average.", "In our tests on five halides of Tl or Pb, HSE06's gap with the coupling was 0.4 to 1.0 eV narrower than the measured one.", "The remaining notes are on the crystal's structure and ground state.", "Without spin–orbit coupling, the gap in r²SCAN+rVV10 of a halide of Tl or Pb is typically about 10% too narrow."], "caution": "Some of these results are doubtful; see the notes after them.", "structure": {"cell": {"a": 8.885, "b": 9.518, "c": 6.507, "beta": 102.31}, "sites": [["Tl", "2a", 0, 0, 0], ["Cd", "2b", 0, 0.5, 0], ["Cd", "4h", 0, 0.279, 0.5], ["Cl", "2c", 0, 0, 0.5], ["Cl", "4i", 0.3456, 0, 0.2926], ["Cl", "8j", 0.1623, 0.2987, 0.2232]], "relaxed_in": "r²SCAN+rVV10", "starting_structure": "a calculated one from the Alexandria database"}, "values": {"refractive_index_at_long_wavelengths": 1.96, "electronic_permittivity": 3.84, "refractive_index_at_589_nm": 2.01, "refractive_index_at_589_nm_by_polarisation": {"at 25° from a": 1.97, "at 12° from c": 2.02, "along b": 2.03}, "birefringence_at_long_wavelengths": 0.049, "birefringence_at_589_nm": 0.055, "abbe_number": 28, "onset_of_direct_absorption_at_1_per_μm_eV": 4.33, "onset_above_band_gap_eV": 0.51, "onset_of_direct_absorption_at_10_per_μm_eV": 4.91, "direct_absorption_at_589_nm_per_μm": 0, "efficiency_of_an_ideal_solar_cell_0.5_μm_thick_by_direct_absorption_percent": 0.0}, "ground_state": {"method": "r²SCAN+rVV10", "program": "dft", "energy_above_hull_meV_per_atom": 60, "magnetic_order": "none"}, "notes_on_the_results": {"notes": ["Every transition is moved up by 0.70 eV, which makes the least direct gap 4.21 eV, as in HSE06. The band gap in HSE06 is 3.82 eV, and without phonons nothing is absorbed between the two.", "The transition across r²SCAN+rVV10's least direct gap, at Γ, is weak: its Kane energy 2|p|²/m is 0.17 eV, as a mean over polarisations. That is summed over the 2 transitions within about 0.03 eV of the lowest. The first transition at that point whose mean Kane energy is 1 eV or more lies 0.77 eV higher.", "Some polarisation reaches 1 per μm at 4.27 eV, and at 4.41 eV all of them do, a spread of 0.14 eV. The first polarisation lies nearly perpendicular to the ab plane and the last along b, 90° apart.", "Up to 11 eV, the mean ε₂, smoothed by 0.1 eV, has peaks of 5.8 at 6.9 eV and 4.2 at 9.6 eV.", "Spin–orbit coupling, which is left out, narrows the least direct gap by 0.07 eV, and may move the onsets by as much.", "The remaining notes are on the crystal's structure and ground state.", "The crystal's relaxation moved far from the starting structure.", "The crystal's strongest bonds, judged by their lengths, formed layers before its relaxation, and now form a three-dimensional network."]}, "run_times": {"this_property": ["HSE06 single point with band energies (11 atoms, 3×3×3 k-mesh, bands at 6 k-points): 22 s on 16 vCPUs (Intel Xeon).", "r²SCAN+rVV10 single point with independent-particle optics (11 atoms, 75 k-points, 111 bands, k·p interpolation between the k-points): 91 s on 4 vCPUs (Intel Xeon).", "r²SCAN+rVV10 single point with independent-particle optics (11 atoms, 75 k-points, 1 k-point for the optics, 26 empty bands): 43 s on 4 vCPUs (Intel Xeon).", "Together these used 15 vCPU-minutes."]}}